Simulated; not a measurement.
{"formula": "BaCa2MgPt", "space_group": "P4/mmm", "property": "optical response and colour of a metal", "method": {"name": "r²SCAN", "program": "dft", "known_error": "In our tests on 21 metals, its reflectance near 633 nm missed the measured one by 4 percentage points in the median, but by 19 to 28 in copper, TiN and AuAl₂, and in an earlier test by 38 in VN."}, "notes": ["The spectrum is that of independent particles, without local fields or spin–orbit coupling. The free electrons' damping isn't calculated, but taken as 0.1 eV. The transitions between bands are smeared by 0.1 eV, and their lifetimes, which would smooth peaks and dips, are left out.", "A reflectance is a flat surface's at normal incidence, and the colour is that of its mirror reflection in daylight. They and ε are means over polarisations. The film is free-standing and has that mean ε, and the sunlight is AM1.5G. The sphere is far smaller than the wavelength, and a value for a range is a mean over photon energy.", "These are the figures of the magnetic order that is given, and can change much with that order. The plasma energy and colour can be far off if the moments are false.", "The lowest plasmon is taken as the first energy at which ε₁ rises through zero with an ε₂ under 2, or under 5 if that zero is sharp. The strongest peak of energy loss can lie far higher.", "The remaining notes are on the crystal's structure and ground state.", "r²SCAN can give a metal moments that are too large, or that the real one lacks, and can choose the wrong order."], "values": {"unscreened_plasma_energy_of_free_electrons_eV": 3.1, "least_unscreened_plasma_energy_over_polarisations_eV": 2.89, "polarisation_of_plasmon_and_onset": "along c", "lowest_plasmon_eV": 7.39, "interband_onset_eV": null, "reflectance_percent": {"450 nm": 44, "550 nm": 48, "633 nm": 55, "650 nm": 56}, "permittivity_at_633_nm": {"ε1": -5.0, "ε2": 11}, "interband_ε2": {"0.5 eV": 23, "0.75 eV": 22, "1 eV": 23, "1.25 eV": 20, "1.5 eV": 17, "2 eV": 10, "3 eV": 5.8, "5 eV": 3.5}, "plasmonic_quality_−ε1/ε2_at_633_nm": 0.46, "colour_CIELAB": {"L*": 76, "a*": 2, "b*": 6, "C*": 6}, "sunlight_absorbed_by_an_opaque_piece_percent": 48, "daylight_through_a_10_nm_film_percent": 44, "width_of_hyperbolic_range_eV": 0.0, "absorption_of_a_small_sphere_in_water_um2_per_um3": {"400 to 700 nm": 33, "700 to 1350 nm": 7.6}, "mean_interband_ε2_from_800_to_2500_nm": 21}, "structure": {"cell": {"a": 5.628, "c": 5.373}, "sites": [["Ba", "1a", 0, 0, 0], ["Ca", "2e", 0, 0.5, 0.5], ["Mg", "1c", 0.5, 0.5, 0], ["Pt", "1d", 0.5, 0.5, 0.5]], "relaxed_in": "r²SCAN", "starting_structure": "a calculated one from the Alexandria database"}, "ground_state": {"method": "r²SCAN", "program": "dft", "energy_above_hull_meV_per_atom": 81, "magnetic_order": "ferromagnetic"}, "notes_on_the_results": {"notes": ["The free electrons' plasma energy is 3.10 eV (2.9 across c and 3.5 along c). The plasmon is given for light polarised along c, where the crystal conducts best. That polarisation's ε₁ first rises through zero at 0.70 eV, but with an ε₂ of 29 that is too damped to count as a plasmon. The lowest zero that is sharp, or has little loss, is the plasmon at 7.39 eV. By axis, the lowest plasmons are: 7.44 eV (a zero at 0.85 eV is too damped) across c and 7.39 eV (a zero at 0.70 eV is too damped) along c.", "For light polarised along c, the ε₂ of the transitions between bands is already over 1 at 0.3 eV, the lowest energy that is looked at, so no onset is given. A clear window, in which it stays under 1 just above the plasmon, is looked for only where the plasmon lies under 5 eV.", "At 633 nm, by axis, ε is −3.2 + 11i across c and −8.6 + 10i along c. Depending on the polarisation, it reflects 51% across c and 65% along c, a contrast of 14 points.", "The absorption of a small sphere of it in water has no strong, clear peak between 0.5 and 5 eV, but rises to 96 μm² per μm³ by 5 eV. The sphere's plasmon needs ε₁ near −3.5 and a small ε₂.", "From 0.93 eV to 1.38 eV, ε₁ is negative for one polarisation and positive for another, and that is the widest of several such stretches. But to count as hyperbolic it has to be larger in size than ε₂ in both, and no such range is 0.05 eV wide. Within that stretch it comes nearest at 1.00 eV, where ε is 1.6 + 19i across c and −3.5 + 33i along c."]}, "run_times": {"this_property": ["r²SCAN single point with independent-particle optics (5 atoms, 500 k-points, 96 bands, k·p interpolation between the k-points, spin-polarised): 84 s on 4 vCPUs (AMD EPYC)."]}}